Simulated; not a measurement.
{"formula": "TiO2", "space_group": "I4_1/amd", "property": "point defect", "of": {"defect": "K on Ti's site"}, "method": {"name": "HSE06 supercell at one k-point, with the atoms relaxed from where r²SCAN left them after a search in PBEsol, and corrected for its size, with r²SCAN's changes of energy in a larger supercell of 144 atoms", "program": "VASP 6.6.1, with our DFT code for the band gap and the permittivities, and pydefect 0.10.1 for the correction", "known_error": "This sort of defect wasn't checked systematically, but donors' levels deeper than 0.1 eV were 0.3 eV from measured ones on average, and anion vacancies' 0.5 eV; those tests had no larger supercell and no relaxation in the hybrid. This method failed a later check on impurities of many sorts, though it would have passed without the cases in Ge. It missed 11 of 52 measured levels, and we allowed at most a fifth. With each missed one put at a band edge, it was off by 17% of the gap on average, and a guess of mid-gap by 24%. That leaves out 54 more, which it hadn't settled or hadn't been run for. Of the 33 in hosts other than Ge it missed 2, and was off by 9%, against that guess's 24%."}, "notes": ["Charges from +3 to −3 were calculated, in a supercell of 72 atoms whose images lie 9.6 Å apart. There, at one mean-value k-point, away from Γ, VASP relaxed 26 defect structures with PBEsol, and then, with r²SCAN, the best at each charge that the defect held. A relaxation stops, often at its first step in the second functional, once it is predicted to gain under 4 meV more in the first or 8 meV in the second, and that gain is counted. One that runs out of steps may have up to 50 meV left. The size correction (after Kumagai and Oba) uses a static permittivity of 27 to 57 by axis.", "This K has no valence electron left to give once the defect's charge is −3, so at −1 and +3 the further holes are on the host's atoms. Only the nearest neighbours are listed, so longer bonds may be left out.", "In such a compound of Ti, HSE06's gap may be too wide as well as too narrow, and the levels' depths err with it.", "The remaining notes are on the crystal's structure and ground state.", "The gap in r²SCAN is typically 20 to 30% too narrow, by our tests."], "caution": "Some of these results are doubtful; see the notes after them.", "structure": {"origin_choice": 2, "cell": {"a": 3.778, "c": 9.583}, "sites": [["Ti", "4a", 0, 0.75, 0.125], ["O", "8e", 0, 0.25, 0.0823]], "relaxed_in": "r²SCAN", "starting_structure": "a measured one from the Crystallography Open Database"}, "values": {"host_band_gap_eV": 3.67, "stable_charges": null, "transition_levels": [{"charges": "+3/+2", "above_valence_band_eV": 1.0, "below_conduction_band_eV": 2.67}, {"charges": "+2/-1", "above_valence_band_eV": null, "below_conduction_band_eV": null}, {"charges": "-1/-3", "above_valence_band_eV": 2.21, "below_conduction_band_eV": 1.46}]}, "ground_state": {"method": "r²SCAN", "program": "our DFT code", "energy_above_hull_meV_per_atom": 0, "magnetic_order": "none"}, "notes_on_the_results": {"notes": ["VASP then relaxed the perfect cell and eight of the defect's structures in HSE06, on the same lattice. The perfect cell's atoms moved by up to 0.01 Å, which gained 0.03 eV, and the defect's structures were given the same moves beforehand. The valence-band top is the perfect cell's highest level, moved by r²SCAN's step from its k-point to the true top. The gap of 3.67 eV is HSE06's by our DFT code on r²SCAN's structure, plus the 0.03 eV by which relaxing widened it at the cell's k-point.", "The study in r²SCAN has these doubts. The closed shell at a charge of +1 came out unstable beside a stable open one, from whose structure it wasn't started. So a lower form or spin of it may have been missed, and its energy and levels aren't settled. The hybrid started only from its structures, so a level beside a charge of +1 isn't settled here either.", "With r²SCAN, VASP also relaxed the states that are stable or nearly so in a larger supercell, of 144 atoms whose images lie 12.2 Å apart, and corrected them likewise. That changed their energies by +0.05 eV at +3, +0.03 eV at +2, 0.00 eV at +1, −0.08 eV at 0, −0.07 eV at −1, +0.12 eV at −2 and +0.13 eV at −3. HSE06 wasn't run in that cell, and its energies at those charges are given the same changes. A still larger cell might move a level by up to as much again, either way.", "As the Fermi level rises through the gap, the defect's charge seems to go from +3 to +2, then −1, then −3. (+3/+2) lies 1.00 eV above the valence-band top and 2.67 eV below the conduction-band bottom. (+2/−1) isn't settled, and came out 1.58 eV above the valence-band top and 2.09 eV below the conduction-band bottom. It takes more than one electron at once (negative U), and there the charge +1 lies 0.11 eV higher and 0 lies 0.14 eV higher. (−1/−3) lies 2.21 eV above the valence-band top and 1.46 eV below the conduction-band bottom. It takes more than one electron at once (negative U), and there the charge −2 lies 0.57 eV higher.", "Counting from the valence-band top, the study from r²SCAN's energies, in HSE06's gap of 3.64 eV on r²SCAN's structure, has (+3/+2) at 0.84 eV; (+2/−1) at 1.42 eV; (−1/−3) at 2.00 eV. Not all of that study's levels are settled.", "At a charge of −3, it has 6 O at 2.27 to 2.47 Å, where Ti had 6 O at 1.93 to 1.98 Å, and lies 0.5 Å off the site, and 2 O atoms have moved 0.7 to 0.8 Å away from the defect's site. At a charge of −1, it has 5 O at 2.39 to 2.60 Å, where Ti had 6 O at 1.93 to 1.98 Å (of which 1 O is now 3.07 Å away), and lies 1.1 Å off the site, and one O atom has moved 1.5 Å away from the defect's site, and two O have formed a bond of 1.43 Å. At a charge of +2, with one unpaired electron and 91% of the atoms' spin on two O, it has 8 O at 2.51 to 3.03 Å and 1 Ti at 3.06 Å, where Ti had 6 O at 1.93 to 1.98 Å and 1 Ti at 3.05 Å (of which 1 O is now 3.07 Å away), and lies 1.4 Å off the site, and 2 O atoms have moved 1.3 to 1.5 Å off their sites, and two O have formed a bond of 1.30 Å. At a charge of +3, it has 8 O at 2.52 to 3.04 Å and 2 Ti at 3.04 to 3.07 Å, where Ti had 6 O at 1.93 to 1.98 Å and 2 Ti at 3.05 Å, and lies 1.3 Å off the site, and 2 O atoms have moved 1.4 Å off their sites, and two O have formed a bond of 1.36 Å.", "At a charge of +1 it can rearrange, but the best such structure that was found misses being stable by 0.11 eV where it comes nearest: it has 6 O at 2.55 to 2.73 Å and 2 Ti at 3.07 Å, where Ti had 6 O at 1.93 to 1.98 Å and 2 Ti at 3.05 Å, and lies 1.0 Å off the site, and 2 O atoms have moved 1.2 to 1.3 Å away from the defect's site, and two O have formed a bond of 1.46 Å.", "The defect's own relaxation in HSE06 gained 0.17 eV at +3, 0.08 eV at +2, 0.05 eV at +1, 0.07 eV at 0, 0.05 eV at −1, 0.08 eV at −2 and 0.05 eV at −3.", "The following capture's numbers are only for information, and aren't settled, since one of its two states isn't counted as stable. At a charge of +2 the defect can capture an electron from the conduction-band bottom, which frees 1.98 eV. The atoms then rearrange, by 21.4 amu^½ Å in mass-weighted distance, and give 1.95 eV to phonons, so the emission peaks at 0.02 eV. Of that relaxation, 0.23 eV is the correction for the cell's size, mostly for the ions' polarisation beyond it. The motion and its forces are only those within the cell. An atom moves by 1.5 Å or more, so that distance is too long if a like site lies nearer. By the forces that set off that motion, the phonons' mean energy is 65 meV, and so the Huang–Rhys factor is 30. That makes the band 0.84 eV wide at half its height in the cold, and 0.91 eV at 300 K. The two states' parabolas cross 0.00 eV up, which is the classical barrier to capture without light. Any error in HSE06's gap passes into these energies. This capture is at the level (+2/+1), 1.69 eV above the valence-band top and 1.98 eV below the conduction-band bottom. That isn't among the levels above, since the state at a charge of +1 misses being stable by 0.11 eV where it comes nearest. In that state, it has 6 O at 2.55 to 2.73 Å and 2 Ti at 3.07 Å, where Ti had 6 O at 1.93 to 1.98 Å and 2 Ti at 3.05 Å, and lies 1.0 Å off the site, and 2 O atoms have moved 1.2 to 1.3 Å away from the defect's site, and two O have formed a bond of 1.46 Å.", "At a charge of +3, +1 and −1 at least one starting structure didn't settle, or rearranged the whole cell, and is left out.", "This defect has no settled list of stable charges in r²SCAN, HSE06 or DD-RSH-CAM, so the functionals aren't compared on those, or on whether it has donor or acceptor levels. Of the levels that can be compared, (+3/+2) differs most: r²SCAN, HSE06 and DD-RSH-CAM put it 23%, 27% and 29% of the way up their gaps, and differ by 6% of the gap. Levels that aren't settled in r²SCAN, HSE06 or DD-RSH-CAM are left out of this comparison, and the functionals may differ more on those. These results aren't independent: each hybrid starts from r²SCAN's structures and spins and tries no other charge, and r²SCAN takes HSE06's band edges."]}, "run_times": {"this_property": ["Our DFT code, r²SCAN single point (6 atoms, 147 k-points): 3 s on 4 vCPUs (AMD EPYC).", "Our DFT code, HSE06 single point with band energies (6 atoms, 147 k-points, bands at 5 k-points): 23 s on 16 vCPUs (AMD EPYC).", "Our DFT code, r²SCAN single point with band energies (6 atoms, 243 k-points, bands at 4 k-points): 7 s on 4 vCPUs (AMD EPYC).", "Our DFT code, r²SCAN DFPT Γ-point phonons, permittivity and Born charges with their ground state (6 atoms, 200 k-points, further k-points of its own for the field's response): 23 s on 4 vCPUs (Intel Xeon).", "pydefect, finite-size charge corrections, 56 runs: 2 to 4 s each on 4 vCPUs, summing to 2.3 min.", "Its runs, timed or not, include those on the perfect crystal, and the semilocal search for the defect's structures."]}}